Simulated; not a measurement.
{"formula": "CuCl", "space_group": "F-43m", "property": "the optical frequencies, with the atoms that move in each", "method": {"name": "lattice dynamics at Γ, starting from the crystal as relaxed in r²SCAN-L", "program": "VASP 6.6.1", "run_in": "r²SCAN-L", "as_run": ["VASP calculated the vibrations at Γ from displacements in r²SCAN-L, for the relaxed crystal."], "in_general": "The harmonic frequencies at the zone centre of the primitive cell are calculated in the ground state's own method and magnetic order, for a metal or an insulator. They leave out the longitudinal shift, anharmonicity and the rest of the zone, so they can't show that a crystal is stable. Against 15 or more crystals' measurements, r²SCAN's and HSE06's highest frequency was typically 2 or 3% off, more if soft. Our DFT code gives the force constants, or VASP the forces on displaced atoms, from which our own scripts take them. The scripts impose the crystal's symmetry and the acoustic sum rule, and find the modes."}, "notes": ["VASP calculated the vibrations at Γ from displacements in r²SCAN-L, for the relaxed crystal."], "values": {"lowest_optical_vibration_at_Γ_in_cm⁻¹": 145, "highest_vibration_at_Γ_without_the_longitudinal_shift_in_cm⁻¹": 145}, "structure": {"cell": {"a": 5.372}, "sites": [["Cu", "4a", 0, 0, 0], ["Cl", "4c", 0.25, 0.25, 0.25]], "relaxed_in": "r²SCAN-L", "starting_structure": "a measured one from the Crystallography Open Database"}, "notes_on_the_results": {"notes": ["Optical vibrations at Γ in cm⁻¹: 145 (×3). Its kinetic energy is 64% Cl and 36% Cu. In a polar crystal these are the transverse frequencies.", "Each element's frequency in cm⁻¹, if one of its atoms moved in every primitive cell, all in step, with the other atoms held, as a root mean square over sites and directions: Cu 87 and Cl 116. That leaves out the forces between an atom and its own copies, the nearest 3.8 Å away, so an atom that moved alone could be far faster. The root mean square of all the frequencies at Γ, with the three acoustic ones as zero, is 102 cm⁻¹."]}, "run_times": {"this_calculation": ["VASP, r²SCAN-L forces in one displaced cell for Γ phonons, 2 runs (2 atoms, 1,024 k-points): 56 to 62 s each on 16 vCPUs (AMD EPYC)."]}}